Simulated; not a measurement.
{"formula": "AgAlF5", "space_group": "Immm", "property": "a calculation that gave no result", "of": {"calculation": "magnetocrystalline anisotropy", "settings": {"functional": "r2SCAN", "self-consistent": false}}, "method": {"name": "magnetocrystalline anisotropy, for the crystal as relaxed in r²SCAN", "program": "dft"}, "notes": ["The remaining notes are on the crystal's structure and ground state.", "r²SCAN can choose the wrong magnetic order, or give one to a crystal that really has none."], "caution": "The crystal's structure or ground state is in some doubt; see the notes after the results.", "structure": {"cell": {"a": 3.649, "b": 6.439, "c": 7.669}, "sites": [["Ag", "2a", 0, 0, 0], ["Al", "2c", 0.5, 0.5, 0], ["F", "2d", 0.5, 0, 0.5], ["F", "4h", 0, 0.279, 0.5], ["F", "4i", 0, 0, 0.2656]], "relaxed_in": "r²SCAN", "starting_structure": "a calculated one from the Alexandria database"}, "ground_state": {"method": "r²SCAN", "program": "dft", "energy_above_hull_meV_per_atom": 61, "magnetic_order": "antiferromagnetic"}, "notes_on_the_results": {"notes": ["The anisotropy is not settled, since second variation couldn't be solved, and self-consistent runs alone aren't made for an order of so low a symmetry. The finest k-mesh has 100 points, with a smearing of 0.05 eV.", "The remaining notes are on the crystal's structure and ground state.", "Without a U, the gap in r²SCAN of a compound with moments on an open d shell can be several times too narrow."]}, "run_times": {"this_calculation": ["r²SCAN single point with force-theorem magnetic anisotropy, stopped by an error (14 atoms, 100 k-points, spin-polarised): 24 s on 16 vCPUs (AMD EPYC).", "r²SCAN single point (14 atoms, 100 k-points, spin-polarised): 24 s on 4 vCPUs (Intel Xeon).", "pymatgen, Ewald sums of magnetic dipoles: 2 s on 4 vCPUs (AMD EPYC).", "Together these used 8.1 vCPU-minutes."]}}